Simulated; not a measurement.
{"formula": "KLi2SbCl6", "space_group": "R-3", "property": "Mössbauer parameters", "of": {"nucleus": "121Sb"}, "method": {"name": "r²SCAN+rVV10", "program": "dft", "known_error": "In our tests its isomer shifts missed 16 measured ones by 0.5 mm/s on average, and its quadrupole couplings missed 83 measured ones of various elements, three of them Sb's, by 10% in the median."}, "notes": ["The parameters are for atoms at rest. Velocities are for the γ ray of 37.13 keV. The coupling is eQVzz, for the ground level's tabulated quadrupole moment Q of −543 mb (Stone, IAEA, INDC(NDS)-0833, 2021).", "The isomer shift is against InSb, from the density at the nucleus by a straight line that is fitted to the measured shifts of 16 sites. In our tests that line put InSb itself at +0.47 mm/s, and not at zero. How well it ranks similar crystals hasn't been tested.", "Spin–orbit coupling is left out, which can move the gradients at and beside Sb. In our tests it moved some heavy elements' by next to nothing, and Bi's in Bi₂Se₃ by over half.", "The remaining notes are on the crystal's structure and ground state.", "The gap of a halide in r²SCAN+rVV10 is typically 25 to 35% too narrow, by our tests.", "With spin–orbit coupling a gap in r²SCAN+rVV10 is usually too narrow, so it needn't be nearer the real one than the gap without."], "structure": {"cell": {"a": 6.508, "c": 22.186}, "sites": [["K", "3a", 0, 0, 0], ["Li", "6c", 0, 0, 0.1718], ["Sb", "3b", 0, 0, 0.5], ["Cl", "18f", -0.0007, 0.3425, 0.565]], "relaxed_in": "r²SCAN+rVV10", "starting_structure": "a calculated one from the Alexandria database"}, "values": {"sites": {"Sb": {"isomer_shift_mm_per_s": -10.93, "quadrupole_coupling_mm_per_s": -0.43, "Vzz_1e21_V_per_m2": 0.97, "asymmetry": 0, "Vzz_axis": "along c"}}}, "ground_state": {"method": "r²SCAN+rVV10", "program": "dft", "energy_above_hull_meV_per_atom": 41, "magnetic_order": "none"}, "notes_on_the_results": {"notes": ["By Löwdin's projections, Sb's valence shell holds 1.96 s and 1.91 p electrons, of which the p orbital along the axis of Vzz holds 0.63 electrons, and the two across it 0.64 each on average. These counts move charge from anions to cations, so they compare only between sites with like neighbours, and to about 0.03 electron. In our tests an imbalance of under 0.2 electron followed the gradient poorly. In a few test crystals an s electron was worth about −19 mm/s of shift, and a p electron +1."]}, "run_times": {"this_property": ["r²SCAN+rVV10 single point with electric field gradients (10 atoms, 196 k-points): 25 s on 4 vCPUs (Intel Xeon).", "r²SCAN+rVV10 single point (10 atoms, 196 k-points): 33 s on 4 vCPUs (Intel Xeon).", "Together these used 3.9 vCPU-minutes."]}}